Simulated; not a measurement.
{"formula": "Ag2HfS3", "space_group": "Cmce", "property": "large polarons", "method": {"name": "r²SCAN, by Fröhlich's model and Feynman's solution of it, from the band masses, the Born charges and the vibrations at Γ", "program": "dft", "known_error": "In our tests on six simple semiconductors and halides, the electrons' coupling lay within 20% of the value that follows from measurements in five (listed by Devreese, arXiv:cond-mat/0004497) and was half of it in CuCl (whose measured phonon we took from memory), and holes, edges of d or f bands and compounds of Pb, Bi or Po weren't tested."}, "notes": ["Spin–orbit coupling is left out. Where an edge is made of the levels of Hf, other than s levels, it can change that carrier's mass severalfold, and the other values change with the mass.", "Masses are in electron masses, at the polar phonons' energy from each band edge, and α is the Fröhlich coupling. The model leaves out short-range forces, which can trap a carrier whatever its α.", "Here k is in the reciprocal vectors of the cell that is given.", "The remaining notes are on the crystal's structure and ground state.", "r²SCAN puts Cu's and Ag's filled d levels too high, so such a compound's gap is typically 0.6 to 1.1 eV too narrow, and can close."], "caution": "Some of these results are doubtful; see the notes after them.", "values": {"electron_frohlich_coupling": null, "electron_polaron_binding_meV": null, "electron_polaron_mass_m_e": null, "hole_frohlich_coupling": 1.15, "hole_polaron_binding_meV": 37, "hole_polaron_mass_m_e": 0.77, "mean_longitudinal_polar_phonon_meV": 31}, "structure": {"cell": {"a": 11.469, "b": 6.66, "c": 12.773}, "sites": [["Ag", "8e", 0.25, 0.1003, 0.25], ["Ag", "8f", 0, 0.0245, 0.1842], ["Hf", "8d", 0.337, 0, 0], ["S", "8f", 0, 0.1137, 0.623], ["S", "16g", 0.174, 0.1727, 0.8962]], "relaxed_in": "r²SCAN", "starting_structure": "a measured one from the Crystallography Open Database"}, "ground_state": {"method": "r²SCAN", "program": "dft", "energy_above_hull_meV_per_atom": 7, "magnetic_order": "none"}, "notes_on_the_results": {"notes": ["ε∞ is 8.99 and ε₀ is 20.9, and 1/ε∞ − 1/ε₀, as a mean over directions, is 0.0636. The longitudinal polar modes that screen most lie between 25 and 39 meV.", "Electrons, at a point near k = (1, 0, 0.17): the conductivity mass is 0.71, and α uses ⟨√m⟩² = 1.1. Summed over the polar modes, α is 1.41, and with a mean phonon of 31 meV the length √(ħ/2mω) is 10.7 Å. The polaron is bound by 44.0 meV, and its mass is 0.94. By direction and band, the masses run from about 0.52 to 11 or more, so one mass stands for them only roughly. None of these numbers for the electrons counts as a value, since in r²SCAN another valley at a point near k = (0, 0.58, 0.31), or a flat stretch of the band, lies within 0.05 eV of their edge, and the model leaves that out.", "Holes, at Γ: the conductivity mass is 0.60, and α uses ⟨√m⟩² = 0.70. Summed over the polar modes, α is 1.15, and with a mean phonon of 32 meV the length √(ħ/2mω) is 13.0 Å. The polaron is bound by 37.2 meV, and its mass is 0.77. With the band's anisotropy, the coupling is taken to add to the polaron's mass as α = 1.40 would in a round band. By direction and band, the masses run from about 0.38 to 3.0 or more, so one mass stands for them only roughly.", "The lowest vibration at Γ, at 7 cm⁻¹, is too near zero to tell whether the crystal would distort.", "With so narrow a calculated gap, ε∞ and a light band's mass can be far off, and the polarons' values with them."]}, "run_times": {"this_property": ["r²SCAN DFPT Γ-point phonons, permittivity and Born charges with their ground state (24 atoms, 32 k-points, further k-points of its own for the field's response): 2.3 min on 16 vCPUs (AMD EPYC).", "r²SCAN single point with band energies, 2 runs (24 atoms, 24 k-points): 23 s (bands at 56 k-points) and 34 s (bands at 106 k-points) on 16 vCPUs (AMD EPYC).", "r²SCAN single point with band energies, 3 runs (24 atoms, 24 k-points): from 10 s (bands at 1 k-point) to 24 s (bands at 10 k-points) on 4 vCPUs (AMD EPYC), summing to 53 s.", "Together these used 55 vCPU-minutes."]}}